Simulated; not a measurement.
{"formula": "ZnCrRhO4", "space_group": "Imma", "property": "dielectric response", "method": {"name": "r²SCAN+U (U = 1 eV on Cr) finite displacements for the vibrations and the Born charges, by forces and Berry phases, and HSE06 perturbation theory for the electronic permittivity, at 0 K, in its magnetic order and averaged over that order's domains", "program": "dft", "known_error": "In our tests of this method on magnetic insulators in which HSE06 gave a value, most of them with a U, the electronic permittivity was typically 5% from the measured one (12 crystals, whose mean errors reached 10%), and the static one typically 7% (15, many measured at room temperature, whose mean errors reached 21%)."}, "notes": ["Perturbation theory here doesn't take r²SCAN with spin, so the electronic permittivity is HSE06's, on the same structure.", "The indices and the reflectance, at normal incidence, hold well below the gap and above the vibrations, and the polarisability is by Clausius and Mossotti's relation. A single permittivity is a mean over directions, and the single index and the reflectance follow from the mean electronic permittivity. The principal indices are listed lowest first, and the birefringence is their spread.", "Tensors have x along a and y in the plane of a and b, and a Born tensor is that of the atom at its site's listed position, with a row for each direction of the field. An element's sites are numbered in the structure's order.", "The listed frequencies are harmonic, at Γ and transverse, with each degenerate set given once. Stability away from Γ wasn't calculated.", "The remaining notes are on the crystal's structure and ground state.", "In our tests on oxides, the gap in r²SCAN with a U missed measured ones by 0.5 eV on average, and was about as often too wide as too narrow.", "r²SCAN+U can choose the wrong magnetic order, or give one to a crystal that really has none."], "caution": "Some of these results are doubtful; see the notes after them.", "values": {"static_permittivity": 9.3, "electronic_permittivity": 4.99, "ionic_permittivity": 4.31, "refractive_index": 2.23, "principal_refractive_indices": [2.181, 2.225, 2.291], "birefringence": 0.111, "reflectance_below_the_gap": 0.145, "electronic_polarisability_Å3_per_formula_unit": 10.2, "static_permittivity_tensor": [[9.34, 0, 0], [0, 9.17, 0], [0, 0, 9.39]], "electronic_permittivity_tensor": [[4.75, 0, 0], [0, 5.25, 0], [0, 0, 4.95]], "born_charges_e": [{"site": "Zn", "mean": 2.34, "tensor": [[2.44, 0, 0], [0, 2.25, 0], [0, 0, 2.34]]}, {"site": "Cr", "mean": 3.23, "tensor": [[3.66, 0, 1.12], [0, 2.6, 0], [1.22, 0, 3.43]]}, {"site": "Rh", "mean": 2.37, "tensor": [[1.88, 0, 0], [0, 3.13, 0.71], [0, 0.65, 2.1]]}, {"site": "O1", "mean": -1.99, "tensor": [[-1.93, 0, 0], [0, -1.89, -0.11], [0, -0.01, -2.15]]}, {"site": "O2", "mean": -1.98, "tensor": [[-2.06, 0, -0.04], [0, -2.1, 0], [-0.11, 0, -1.79]]}], "infrared_active_frequencies_cm-1": [170, 177, 179, 186, 203, 294, 320, 325, 330, 397, 457, 475, 476, 497, 513, 536, 597, 598, 600, 631], "permittivity_that_each_adds": [0.34, 0.32, 0.24, 0.02, 0.01, 0.09, 0.14, 0.02, 0.03, 0.1, 0.08, 0.01, 0.11, 0.97, 0.77, 0.6, 0.08, 0.21, 0.15, 0.01], "other_optical_frequencies_cm-1": [175, 176, 180, 194, 291, 424, 445, 465, 466, 474, 480, 504, 511, 511, 518, 579, 582, 585, 651], "highest_polar_longitudinal_frequency_cm-1": 686}, "structure": {"cell": {"a": 5.887, "b": 6.036, "c": 8.395}, "sites": [["Zn", "4e", 0, 0.25, 0.6299], ["Cr", "4c", 0.25, 0.25, 0.25], ["Rh", "4a", 0, 0, 0], ["O", "8h", 0, 0.0254, 0.2444], ["O", "8i", 0.2333, 0.25, 0.013]], "relaxed_in": "r²SCAN+U (U = 1 eV on Cr)", "starting_structure": "a calculated one from the Alexandria database"}, "ground_state": {"method": "r²SCAN+U", "program": "dft", "energy_above_hull_meV_per_atom": 0, "magnetic_order": "antiferromagnetic"}, "notes_on_the_results": {"notes": ["Of the 4.31 that the ions add to the mean permittivity, 0.97 comes from the vibration at 497 cm⁻¹ (kinetic energy 73% O and 18% Cr), 0.77 from that at 513 cm⁻¹ (75% O and 16% Rh) and 0.60 from that at 536 cm⁻¹ (78% O and 21% Rh). The lowest vibration that adds 0.1 or more is at 170 cm⁻¹ (53% Zn, 36% Rh and 10% O), and adds 0.34. The polar vibrations' mean frequency, weighted by what each adds and taken over inverse squares, is 309 cm⁻¹.", "The lowest optical vibration's kinetic energy is 53% Zn, 36% Rh and 10% O, and the highest one's 100% O.", "Where the gap without exact exchange is narrow or closed, as it is here, HSE06's electronic permittivity can be far off.", "The structure's symmetry forbids piezoelectricity.", "For comparison, the crystal was relaxed again and calculated wholly in PBEsol, with a U of 2.8 eV on Cr. Its volume there is 0.9% smaller. Its gap on the k-mesh is then 1.08 eV. That gives a mean electronic permittivity of 6.59 and a static one of 10.7, with the lowest vibration at 167 cm⁻¹. That relaxation, and any run in PBEsol with phonons or Berry phases, count in this record's times, but not in its values."]}, "run_times": {"this_property": ["r²SCAN+U finite-difference Γ-point phonons with their ground state (28 atoms, 81 k-points, spin-polarised): 36 min on 16 vCPUs (Intel Xeon).", "r²SCAN+U single point with Berry-phase polarisation, 26 runs (28 atoms, 196 k-points, spin-polarised): 65 s to 3.3 min each on 16 vCPUs (Intel Xeon), summing to 61 min.", "HSE06 single point (28 atoms, 30 k-points, spin-polarised): 1.7 min on 16 vCPUs (Intel Xeon).", "HSE06 DFPT permittivity and Born charges with their ground state (28 atoms, 30 k-points, further k-points of its own for the field's response, spin-polarised): 20 min on 32 vCPUs (Intel Xeon).", "PBEsol+U single point (28 atoms, 32 k-points, spin-polarised): 37 s on 4 vCPUs (Intel Xeon).", "PBEsol+U single point, 2 runs (28 atoms, spin-polarised): 35 s (192 k-points) and 40 s (147 k-points) on 16 vCPUs (Intel Xeon).", "PBEsol+U relaxation (28 atoms, 64 k-points, spin-polarised, 6 steps): 30 s on 16 vCPUs (Intel Xeon).", "PBEsol+U single point with band energies, 2 runs (28 atoms, 147 k-points, spin-polarised): 24 s (bands at 81 k-points) and 33 s (bands at 6 k-points) on 16 vCPUs.", "PBEsol+U DFPT Γ-point phonons, permittivity and Born charges with their ground state (28 atoms, 81 k-points, further k-points of its own for the field's response, spin-polarised): 8.2 min on 16 vCPUs (Intel Xeon).", "Together these used 40 vCPU-hours."]}}